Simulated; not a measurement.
{"formula": "TaBO4", "space_group": "I4_1/amd", "property": "dielectric response", "method": {"name": "r²SCAN perturbation theory, at 0 K", "program": "dft", "known_error": "In our tests against measurements, in r²SCAN, electronic permittivities under 5, in transition metals' compounds, were typically 10% off (4 crystals), and static ones under 20 were 4% off (85, mostly measured at room temperature)."}, "notes": ["The indices and the reflectance, at normal incidence, hold well below the gap and above the vibrations, and the polarisability is by Clausius and Mossotti's relation. A single permittivity is a mean over directions, and the single index and the reflectance follow from the mean electronic permittivity. The principal indices are listed lowest first, and the birefringence is their spread.", "Tensors have x along a and y in the plane of a and b, and a Born tensor is that of the atom at its site's listed position, with a row for each direction of the field.", "The listed frequencies are harmonic, at Γ and transverse, with each degenerate set given once. Stability away from Γ wasn't calculated.", "The values leave out spin–orbit coupling.", "The remaining notes are on the crystal's structure and ground state.", "In a wide-gap oxide of Ti, V, Nb, Ta, Mo or W, the gap in r²SCAN is typically 0 to 15% below the measured edge of absorption, by our tests."], "structure": {"origin_choice": 2, "cell": {"a": 6.223, "c": 5.481}, "sites": [["Ta", "4a", 0, 0.75, 0.125], ["B", "4b", 0, 0.25, 0.375], ["O", "16h", 0, 0.0715, 0.1997]], "relaxed_in": "r²SCAN", "starting_structure": "a measured one from the Crystallography Open Database"}, "values": {"static_permittivity": 14.3, "electronic_permittivity": 4.78, "ionic_permittivity": 9.56, "refractive_index": 2.19, "principal_refractive_indices": [2.185, 2.185, 2.19], "birefringence": 0.005, "reflectance_below_the_gap": 0.139, "electronic_polarisability_Å3_per_formula_unit": 7.06, "static_permittivity_tensor": [[15.6, 0, 0], [0, 15.6, 0], [0, 0, 11.8]], "electronic_permittivity_tensor": [[4.77, 0, 0], [0, 4.77, 0], [0, 0, 4.79]], "born_charges_e": [{"site": "Ta", "mean": 6.12, "tensor": [[6.6, 0, 0], [0, 6.6, 0], [0, 0, 5.17]]}, {"site": "B", "mean": 3.11, "tensor": [[2.66, 0, 0], [0, 2.66, 0], [0, 0, 4.02]]}, {"site": "O", "mean": -2.31, "tensor": [[-1.1, 0, 0], [0, -3.53, -0.3], [0, -0.06, -2.3]]}], "infrared_active_frequencies_cm-1": [293, 428, 504, 584, 759, 830, 950], "permittivity_that_each_adds": [5.22, 1.62, 0.37, 0.17, 0.04, 1.47, 0.66], "other_optical_frequencies_cm-1": [162, 190, 204, 284, 328, 342, 455, 489, 547, 569, 706, 712, 834, 902, 975, 982, 1004], "highest_polar_longitudinal_frequency_cm-1": 1164}, "ground_state": {"method": "r²SCAN", "program": "dft", "energy_above_hull_meV_per_atom": 0, "magnetic_order": "none"}, "notes_on_the_results": {"notes": ["Of the 9.56 that the ions add to the mean permittivity, 5.22 comes from the vibration at 293 cm⁻¹ (kinetic energy 67% O and 28% Ta), 1.62 from that at 428 cm⁻¹ (71% O and 27% Ta) and 1.47 from that at 830 cm⁻¹ (81% B and 19% O). The polar vibrations' mean frequency, weighted by what each adds and taken over inverse squares, is 358 cm⁻¹.", "The lowest optical vibration's kinetic energy is 100% O, and the highest one's 100% O.", "The structure's symmetry forbids piezoelectricity."]}, "run_times": {"this_property": ["r²SCAN DFPT Γ-point phonons, permittivity and Born charges with their ground state (12 atoms, 5×5×5 k-mesh): 76 s on 16 vCPUs (AMD EPYC)."]}}